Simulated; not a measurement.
{"title": "Ligand swap with a co-reactant, on α-cristobalite SiO₂(101) with 4.9 single silanols per nm²: first Ge(OEt)₄ binds at O–H and loses OEt as EtOH; and in this step Se(SiMe₃)₂ binds to the grafted group, whose OEt leaves with one SiMe₃", "sort": "ligand swap with a co-reactant", "process": "Steps of this sort occur in a co-reactant's half-cycle of atomic layer deposition. These molecules and this surface are one of many combinations that were calculated for comparison, and need not be a working process.", "equation": "O–Ge(OEt)₃* + Se(SiMe₃)₂ → O–Ge(OEt)₂(Se(SiMe₃))* + SiMe₃(OEt)", "notation": "A star marks what is bound to the surface. The atoms before a grafted atom count the surface's hydrogens that its ligands have taken, and it may be bonded to more. OEt is ethoxo and SiMe₃ is trimethylsilyl.", "surface": "α-cristobalite SiO₂(101) with 4.9 single silanols per nm², carrying the product of O–H* + Ge(OEt)₄ → O–Ge(OEt)₃* + EtOH. Its Ge atom is bonded to one O of the face's own", "molecules": ["Ge(OEt)₄, tetraethoxygermane", "Se(SiMe₃)₂, bis(trimethylsilyl)selenium"], "series": [{"series": "on α-cristobalite SiO₂(101) with 4.9 single silanols per nm²: first GeL₄ binds at O–H and loses L as HL; and in this step Se(SiMe₃)₂ binds to the grafted group, whose L leaves with one SiMe₃", "what_changes": "the ligand L", "here": "OEt"}, {"series": "on α-cristobalite SiO₂(101) with 4.9 single silanols per nm²: first Ge(OEt)₄ binds at O–H and loses OEt as EtOH; and in this step a molecule binds to the grafted group, whose OEt leaves with one SiMe₃", "what_changes": "the molecule", "here": "Se(SiMe₃)₂"}], "method": {"slab": "The slab was cut from the bulk crystal, with two sheets of tetrahedra. Its lowest layers are held at the bulk's places, and their cut bonds are capped with H. Its top was annealed with the learned potential PET-MAD-S 1.6, and r²SCAN+rVV10 then chose among several forms. The cell has r²SCAN+rVV10's own lattice constants. For this record DFT relaxed all but the 40 held atoms of the slab's 136 (GeSi₃₂C₆H₃₀O₆₇), in a periodic cell of 12.86 by 12.86 Å at 99° (1.63 nm²) that is 30 Å high. Any DFT that went into making the slab beforehand, as for its lattice constants, was done in our DFT code, another plane-wave PAW code.", "dft": "Plane-wave PAW DFT in VASP 6.6.1, with a cutoff of 500 eV, the Γ point alone, Gaussian smearing of 0.01 eV and a dipole correction. Each gas is one molecule in a box, at the same cutoff. The PAW datasets are VASP's C_GW_new, Ge_d, H_GW, O_GW_new, Se_GW and Si, whose projectors are applied in real space on slabs. Structures were converged on r²SCAN+rVV10's own forces, to 0.03 eV/Å unless a doubt says otherwise, by our optimiser, in which a learned potential only chooses the next point. Each energy is then a single point from a fresh start, with its total moment held at a whole number. Where a closed shell on a slab had orbitals that polarise easily, or a narrow gap, a start with opposed moments was tried too, and a triplet if that won, if the gap was narrow or, in r²SCAN+rVV10, if one atom had filled and empty levels close together. A molecule with a small gap was tried at other total moments. Other methods began from r²SCAN+rVV10's moments, and on a slab kept an open shell's total. The lowest state is given, and that search can miss a lower one. The values in HSE06-D3(BJ), rev-vdW-DF2 and RPBE are such single points on r²SCAN+rVV10's structures, and not those methods' own minima or saddles. RPBE has no dispersion term, so can put a state that dispersion binds, as it does a large adsorbed molecule, far too high. Short launches in RPBE start each run, seed its spins, and print the charges of r²SCAN+rVV10's orbitals, which they then hold still. Their energies and forces, of which VASP can warn, aren't used.", "search": "Paths were searched with the potential PET-MAD (PET-MAD-S 1.6, learned from r²SCAN without spin), with D3(BJ) added. From 3 choices of reacting atoms it relaxed 224 poses with the bonds half made, tried to climb from 32 of them to saddles, and drove the bonds from 20 other starts, and found 17 paths, repeats included. A second learned potential made 170 further searches for saddles and relaxed 200 poses of the adsorbed gas. The path that is given began as the second potential's proposal. 8 of the lowest paths were then tried in DFT. The record gives one that runs downhill from the gas if there is one, and otherwise the lowest, preferring those without side reactions. Each saddle has a negative curvature in DFT, and was followed down on both sides. A lower path, or another reaction altogether, may exist. Any barrier between the gas and the path's start wasn't searched for in DFT.", "clusters": "A value “on a cluster” is the slab's in HSE06-D3(BJ), plus the named method's less HSE06-D3(BJ)'s on C8H26GeO4SeSi2, which is cut from each structure around the reacting atoms, with H on its 3 cut bonds. A gas is its own cluster. Those runs are PySCF's, all-electron and scalar-relativistic (X2C), with density fitting and no counterpoise correction. The functionals are in x2c-TZVPPall with added diffuse functions, and the VV10 and rVV10 terms are evaluated on densities that were converged without them. Whatever the cluster leaves out, such as most of a molecule's binding by dispersion, stays the hybrid's. As a test of the cut, the change from r²SCAN+rVV10 to HSE06-D3(BJ) in the barrier differs by 0.15 eV between cluster and slab, or 13% of that value. In six other cases, ωB97M-V's values on a cluster lay a mean 0.07 eV (6%) from its values on the whole slab in our DFT code, mostly binding more, and 0.19 eV (25%) for one adsorption.", "zero_point_terms": "They are harmonic, from the vibrations of 12 atoms at and around the reacting bonds, with all the others held. Each is for r²SCAN+rVV10's own states, and needn't suit a method whose value is between others. None is given for a value whose free molecule isn't wholly among those atoms. DFT's are from central differences of 0.03 Å, which soften the turning of an X–H, so that a free H₂'s or HF's reads up to about 200i cm⁻¹. "}, "known_errors": ["This sort of step hasn't been checked against measurements. Where 17 of our saddles' energies from the gas were set against experiments, mostly for small molecules on silicon and metals, r²SCAN+rVV10 was off by 0.38 eV on average (70% of their mean size), and too low in 16. On the same structures the error was 0.30 eV (55%) in rev-vdW-DF2, 0.28 eV (51%) in RPBE. These checks, and any counts of repeated searches, are from calculations in our DFT code, another code. On our DFT code's structures for 81 cases, VASP's barriers and energies differed from that code's by a mean 0.016 eV in r²SCAN+rVV10 (1.4% of their mean size), by 0.009 eV or less in HSE06-D3(BJ) and RPBE (under 1%), and by 0.031 eV in rev-vdW-DF2 (3%). In the 38 quickest of 64 cases that were repeated whole, r²SCAN+rVV10's values differed by a median 0.013 eV (1%). But three of those searches ended with another path or site, and had values up to fourfold, or 1.5 eV, apart.", "In 97 random steps of this kind, searched with one potential, a second search with twice the tries found a path more than 0.1 eV lower, or one with no barrier, in 16, where barriers averaged 0.9 eV. Three slower ones hadn't ended, and neither search can find a mechanism that wasn't among its routes.", "In our DFT code, a finer k-mesh moved barriers and reaction energies by under 0.01 eV on average (under 1%), and by 0.17 eV at most.", "Energies are electronic ones, extrapolated to no smearing, with no zero-point, thermal or entropy terms and no spin–orbit coupling. They hold for this slab and coverage, and the slab's size wasn't varied for this case."], "reacting_bonds": {"site_and_mechanism": "through a ring of four atoms", "bonds_to_form": ["Ge112–Se137", "Si139–O131"], "bonds_to_break": ["Se137–Si139"], "bonds_free_to_break_or_stay": ["Ge112–O131"]}, "outcome": "One saddle was found on the path.", "values": [{"quantity": "barrier", "definition": "The energy of the saddle less that of the adsorbed complex. The path itself starts 0.21 eV above the latter, and no barrier between those two was calculated.", "eV": {"r²SCAN+rVV10": 1.17, "HSE06-D3(BJ)": 1.49, "rev-vdW-DF2": 1.12, "RPBE": 1.74, "ωB97M-V on a cluster": 1.43}, "agreement": "The slab's 3 methods with dispersion span 0.37 eV, or 32% of r²SCAN+rVV10's value.", "zero_point_term_to_add_eV": {"r²SCAN+rVV10": -0.03}}, {"quantity": "saddle's energy from the gas", "definition": "The energy of the saddle less that of the reactants apart. It's negative where the saddle lies below the gas's level.", "eV": {"r²SCAN+rVV10": 0.48, "HSE06-D3(BJ)": 0.63, "rev-vdW-DF2": 0.44, "RPBE": 2.14, "ωB97M-V on a cluster": 0.6}, "agreement": "The slab's 3 methods with dispersion agree on the sign, and span 0.19 eV, or 40% of r²SCAN+rVV10's value. RPBE, without dispersion, has the same sign as r²SCAN+rVV10."}, {"quantity": "reverse barrier", "definition": "The energy of the saddle less that of the path's end.", "eV": {"r²SCAN+rVV10": 1.54, "HSE06-D3(BJ)": 1.74, "rev-vdW-DF2": 1.48, "RPBE": 2.23, "ωB97M-V on a cluster": 1.74}, "agreement": "The slab's 3 methods with dispersion span 0.26 eV, or 17% of r²SCAN+rVV10's value.", "zero_point_term_to_add_eV": {"r²SCAN+rVV10": -0.03}}, {"quantity": "largest rise", "definition": "Each method's own largest rise from one state to a later one, between the reactants and the products, among the states that it calculated. In r²SCAN+rVV10 it's from the adsorbed complex to the saddle.", "eV": {"r²SCAN+rVV10": 1.17, "HSE06-D3(BJ)": 1.49, "rev-vdW-DF2": 1.12, "RPBE": 2.14, "ωB97M-V on a cluster": 1.43}, "agreement": "The slab's 3 methods with dispersion span 0.37 eV, or 32% of r²SCAN+rVV10's value.", "zero_point_term_to_add_eV": {"r²SCAN+rVV10": -0.03}}, {"quantity": "adsorption energy", "definition": "The energy of the adsorbed complex less that of the reactants apart. It's negative where the gas binds, before it reacts. Only places near the reacting sites were searched.", "eV": {"r²SCAN+rVV10": -0.69, "HSE06-D3(BJ)": -0.86, "rev-vdW-DF2": -0.68, "RPBE": 0.39, "ωB97M-V on a cluster": -0.83}, "agreement": "The slab's 3 methods with dispersion agree on the sign, and span 0.18 eV, or 26% of r²SCAN+rVV10's value. RPBE, without dispersion, has the opposite sign to r²SCAN+rVV10."}, {"quantity": "reaction energy", "definition": "The energy of the products apart less that of the reactants apart. It's negative where the step releases energy. The surface after was relaxed from this path's end, and may not be in its lowest form.", "eV": {"r²SCAN+rVV10": -0.66, "HSE06-D3(BJ)": -0.63, "rev-vdW-DF2": -0.65, "RPBE": -0.56, "ωB97M-V on a cluster": -0.67}, "agreement": "The slab's 3 methods with dispersion agree on the sign, and span 0.03 eV, or 5% of r²SCAN+rVV10's value. RPBE, without dispersion, has the same sign as r²SCAN+rVV10."}, {"quantity": "reaction energy to the lowest product found", "definition": "The same equation's energy, to the lowest product of a separate search over sites and conformers, which a learned potential proposed and DFT relaxed. No path to that product was calculated. This case's series take this value. Its route or site, before it relaxed: through a ring of four atoms. In it Ge112 is bonded to O104, O115, O123 and Se137; Se137 is bonded to Ge112 and Si152.", "eV": {"r²SCAN+rVV10": -0.85, "HSE06-D3(BJ)": -0.88, "rev-vdW-DF2": -0.84, "RPBE": -0.55}, "agreement": "The slab's 3 methods with dispersion agree on the sign, and span 0.04 eV, or 5% of r²SCAN+rVV10's value. RPBE, without dispersion, has the same sign as r²SCAN+rVV10."}, {"quantity": "reaction energy before anything leaves", "definition": "The energy of the path's end less that of the reactants apart.", "eV": {"r²SCAN+rVV10": -1.06, "HSE06-D3(BJ)": -1.11, "rev-vdW-DF2": -1.04, "RPBE": -0.1, "ωB97M-V on a cluster": -1.13}, "agreement": "The slab's 3 methods with dispersion agree on the sign, and span 0.07 eV, or 7% of r²SCAN+rVV10's value. RPBE, without dispersion, has the same sign as r²SCAN+rVV10."}, {"quantity": "desorption energy of what leaves", "definition": "The energy of the products apart less that of the path's end. It includes the surface's relaxation afterwards, and no barrier to it was searched for.", "eV": {"r²SCAN+rVV10": 0.4, "HSE06-D3(BJ)": 0.48, "rev-vdW-DF2": 0.4, "RPBE": -0.47, "ωB97M-V on a cluster": 0.46}, "agreement": "The slab's 3 methods with dispersion agree on the sign, and span 0.08 eV, or 20% of r²SCAN+rVV10's value. RPBE, without dispersion, has the opposite sign to r²SCAN+rVV10."}], "notes": ["No rate is given, since the barrier or the vibrations that were calculated don't support one.", "HSE06-D3(BJ)'s exact exchange is on VASP's coarser grid (PRECFOCK = Fast). "], "states": {"about": "All of these are r²SCAN+rVV10's, unless a key names another method. An atom's number is its place in the cell, and a bonded neighbour is any atom within about 1.3 times the sum of the covalent radii, which at a saddle can be a mere contact. Energies count from the surface before the step, with any arriving gas far away. An imaginary wavenumber is from DFT's curvature along a direction that the optimiser's model gave, so its size is roughly a lower limit. A slab's gap and edges are those of the whole thin slab at its k-points, surface states and underside included, so they aren't the material's own. Where a molecule has no bound empty level, its LUMO is a state of its box. The dipole is the whole cell's, and is positive where its positive end is on top. Bader's charges are from VASP's smooth valence density, in basins that critic2 found, and in tests lay up to 0.23 e from those of our DFT code (about 6% of Si's, and 10% of H's). ", "in_order": [{"state": "the surface before the step", "is": "a minimum", "lengths_Å": {"Ge112–O131": 1.75}, "bonded_neighbours_Å": {"Ge112": "O131 1.75, O104 1.76, O115 1.76, O123 1.76", "O131": "C130 1.44, Ge112 1.75"}, "bader_charges_e": {"Ge112": 2.45, "O131": -1.17}, "gap_eV": {"r²SCAN+rVV10": 5.97, "HSE06-D3(BJ)": 7.05}, "band_edges_from_the_vacuum_eV": {"r²SCAN+rVV10": {"highest_filled": -7.24, "lowest_empty": -1.27}, "HSE06-D3(BJ)": {"highest_filled": -8.11, "lowest_empty": -1.06}}, "dipole_e_Å": 0.3}, {"state": "the arriving gas", "is": "a molecule of Si₂C₆H₁₈Se", "lengths_Å": {"Se137–Si139": 2.29}, "bonded_neighbours_Å": {"Se137": "Si152 2.29, Si139 2.29", "Si139": "C141 1.87, C140 1.87, C138 1.87, Se137 2.29"}, "bader_charges_e": {"Se137": -1.24, "Si139": 2.66}, "homo_lumo_gap_eV": {"r²SCAN+rVV10": 5.25, "HSE06-D3(BJ)": 5.39}}, {"state": "the adsorbed complex", "is": "a minimum off the path, the lowest that was found with the gas whole, which may lie at another site", "energy_eV": -0.69, "lengths_Å": {"Se137–Si139": 2.3, "Se137–H103": 2.34, "Se137–O105": 3.18}, "bonded_neighbours_Å": {"H103": "O100 0.98", "O105": "H109 0.98, Si82 1.60", "Se137": "Si152 2.30, Si139 2.30", "Si139": "C140 1.86, C138 1.87, C141 1.87, Se137 2.30"}, "bader_charges_e": {"H103": 0.66, "O105": -1.48, "Se137": -1.18, "Si139": 2.65, "sum over the atoms from the gas": 0.08}, "gap_eV": {"r²SCAN+rVV10": 4.61, "HSE06-D3(BJ)": 5.19}, "dipole_e_Å": 0.64}, {"state": "the path's start", "is": "a minimum", "energy_eV": -0.48, "lengths_Å": {"Ge112–Se137": 3.85, "Si139–O131": 4.05, "Se137–Si139": 2.29, "Ge112–O131": 1.75}}, {"state": "the saddle", "is": "a saddle", "energy_eV": 0.48, "lengths_Å": {"Ge112–Se137": 2.47, "Si139–O131": 1.93, "Se137–Si139": 2.66, "Ge112–O131": 1.98}, "angles_deg": {"Si139–Se137–Ge112": 83, "O131–Ge112–Se137": 75, "Se137–Si139–O131": 71, "Ge112–O131–Si139": 120}, "bonded_neighbours_Å": {"Ge112": "O123 1.80, O104 1.80, O115 1.82, O131 1.98, Se137 2.47", "O131": "C130 1.46, Si139 1.93, Ge112 1.98", "Se137": "Si152 2.33, Si139 2.66, Ge112 2.47", "Si139": "C140 1.87, C141 1.88, C138 1.90, O131 1.93, Se137 2.66"}, "bader_charges_e": {"Ge112": 2.23, "O131": -1.3, "Se137": -0.94, "Si139": 2.72}, "gap_eV": {"r²SCAN+rVV10": 4.19, "HSE06-D3(BJ)": 5.02}, "dipole_e_Å": 0.63}, {"state": "the path's end", "is": "a minimum", "energy_eV": -1.06, "lengths_Å": {"Ge112–Se137": 2.3, "Si139–O131": 1.65, "Se137–Si139": 4.31, "Ge112–O131": 4.36}, "bonded_neighbours_Å": {"Ge112": "O104 1.77, O115 1.78, O123 1.78, Se137 2.30", "O131": "C130 1.43, Si139 1.65", "Se137": "Ge112 2.30, Si152 2.33", "Si139": "O131 1.65, C138 1.86, C141 1.87, C140 1.87"}, "bader_charges_e": {"Ge112": 2.06, "O131": -1.4, "Se137": -0.8, "Si139": 2.9}, "gap_eV": {"r²SCAN+rVV10": 4.52, "HSE06-D3(BJ)": 5.41}, "dipole_e_Å": 0.69}, {"state": "the surface after the step", "is": "a minimum", "lengths_Å": {"Ge112–Se137": 2.3}, "bonded_neighbours_Å": {"Ge112": "O104 1.76, O115 1.77, O123 1.78, Se137 2.30", "Se137": "Ge112 2.30, Si152 2.33"}, "bader_charges_e": {"Ge112": 2.06, "Se137": -0.83}, "gap_eV": {"r²SCAN+rVV10": 4.84, "HSE06-D3(BJ)": 5.63}, "band_edges_from_the_vacuum_eV": {"r²SCAN+rVV10": {"highest_filled": -6.08, "lowest_empty": -1.24}, "HSE06-D3(BJ)": {"highest_filled": -6.58, "lowest_empty": -0.96}}, "dipole_e_Å": 0.8}, {"state": "the leaving gas", "is": "a molecule of SiC₅H₁₄O", "lengths_Å": {"Si139–O131": 1.65}, "bonded_neighbours_Å": {"O131": "C130 1.42, Si139 1.65", "Si139": "O131 1.65, C141 1.86, C140 1.87, C138 1.87"}, "bader_charges_e": {"O131": -1.39, "Si139": 2.91}, "homo_lumo_gap_eV": {"r²SCAN+rVV10": 6.19, "HSE06-D3(BJ)": 6.65}}]}, "structures": {"about": "Positions in Å of the reacting groups and the atoms that hold them, with the vacuum along +z. The slab is periodic in its plane, so two bonded atoms may be printed a cell apart. The minima and saddles are r²SCAN+rVV10's.", "the path's start": "O104 4.88 11.66 14.25; Ge112 3.94 12.04 15.70; O115 3.10 13.57 15.55; O123 2.70 10.79 15.83; C129 7.43 12.19 16.47; C130 6.30 11.29 16.92; O131 5.06 12.02 17.05; H132 7.26 12.56 15.46; H133 8.37 11.63 16.48; H134 7.54 13.05 17.15; H135 6.19 10.45 16.24; H136 6.49 10.89 17.92; Se137 1.77 13.06 18.71; C138 1.32 11.18 21.56; Si139 2.55 11.49 20.19; C140 4.12 12.25 20.85; C141 2.96 9.89 19.32; H142 1.06 12.11 22.07; H143 0.40 10.72 21.20; H144 1.76 10.50 22.31; H145 4.62 11.56 21.53; H146 3.93 13.18 21.38; H147 4.81 12.46 20.02; H148 3.69 10.09 18.53; H149 2.09 9.43 18.86; H150 3.40 9.18 20.02; C151 -0.48 10.51 18.00; Si152 -0.36 12.36 18.20; C153 -1.54 12.96 19.52; C154 -0.75 13.18 16.57; H155 -0.30 9.96 18.93; H156 0.23 10.16 17.24; H157 -1.49 10.25 17.66; H158 -1.31 12.53 20.49; H159 -1.50 14.05 19.62; H160 -2.57 12.68 19.26; H161 -0.16 12.74 15.76; H162 -1.81 13.03 16.33; H163 -0.55 14.25 16.60", "the saddle": "O104 4.90 11.73 14.28; Ge112 4.14 12.11 15.87; O115 3.40 13.68 15.29; O123 2.82 10.88 15.83; C129 7.77 11.87 15.59; C130 6.84 10.73 15.95; O131 5.68 11.21 16.72; H132 7.29 12.58 14.93; H133 8.64 11.46 15.08; H134 8.11 12.40 16.49; H135 6.46 10.22 15.07; H136 7.34 10.00 16.59; Se137 4.01 12.74 18.26; C138 4.71 10.43 20.23; Si139 5.57 10.60 18.55; C140 7.25 11.25 19.06; C141 5.47 8.79 18.04; H142 4.74 11.36 20.81; H143 3.66 10.12 20.13; H144 5.23 9.65 20.81; H145 7.55 10.75 19.98; H146 7.18 12.32 19.27; H147 8.05 11.11 18.33; H148 5.90 8.50 17.08; H149 4.42 8.47 18.04; H150 5.96 8.20 18.82; C151 1.21 10.70 18.88; Si152 1.73 12.48 18.69; C153 1.50 13.41 20.29; C154 0.78 13.28 17.30; H155 1.54 10.26 19.83; H156 1.59 10.10 18.05; H157 0.12 10.66 18.85; H158 2.10 12.98 21.10; H159 1.77 14.46 20.19; H160 0.45 13.36 20.60; H161 0.85 12.69 16.38; H162 -0.27 13.33 17.59; H163 1.12 14.29 17.09", "the path's end": "O104 4.91 11.71 14.34; Ge112 3.95 12.09 15.77; O115 3.04 13.60 15.52; O123 2.63 10.90 15.82; C129 8.77 12.27 16.19; C130 8.56 10.84 15.72; O131 7.73 10.10 16.62; H132 7.81 12.78 16.28; H133 9.39 12.81 15.48; H134 9.26 12.29 17.17; H135 8.04 10.85 14.75; H136 9.52 10.34 15.58; Se137 5.20 12.08 17.70; C138 6.83 8.82 18.93; Si139 8.28 9.07 17.78; C140 9.74 9.80 18.68; C141 8.79 7.41 17.08; H142 6.60 9.74 19.48; H143 5.94 8.54 18.36; H144 7.03 8.03 19.66; H145 10.12 9.10 19.44; H146 9.47 10.73 19.19; H147 10.57 10.02 18.00; H148 9.64 7.51 16.40; H149 7.98 6.93 16.54; H150 9.10 6.74 17.90; C151 3.02 10.19 19.51; Si152 3.41 11.98 19.18; C153 4.10 12.80 20.71; C154 1.89 12.87 18.58; H155 3.91 9.65 19.86; H156 2.65 9.70 18.61; H157 2.25 10.11 20.29; H158 5.00 12.30 21.07; H159 4.34 13.85 20.53; H160 3.36 12.76 21.52; H161 1.47 12.41 17.69; H162 1.13 12.82 19.37; H163 2.08 13.93 18.37"}, "run_times": ["search for the lowest product with the learned potential PET-MAD and D3(BJ), 2 runs (145 to 163 atoms): 669 to 729 s each on 16 vCPUs (Intel Xeon).", "first guesses at the step's saddles with the learned potential PET-MAD and D3(BJ), 2 runs (145 to 163 atoms): 567 to 714 s each on 16 vCPUs (AMD EPYC).", "relaxations with a learned potential, and not DFT, 3 runs (136 to 163 atoms): 36 to 94 s each on one shared H100.", "checks of the proposed structures with the learned potential PET-MAD and D3(BJ), 3 runs (145 to 163 atoms): 76 to 309 s each on 8 vCPUs (AMD EPYC, Intel Xeon).", "search for the step's paths with the learned potential PET-MAD and D3(BJ) (163 atoms): 5,974 s on 16 vCPUs (AMD EPYC).", "searches for saddles and their ends with a learned potential, and not DFT, 3 runs (163 atoms): 14 to 307 s each on one shared H100.", "single points of a molecule or a capped cluster in HSE06-D3(BJ), ωB97M-V, r²SCAN+rVV10, in a triple-zeta basis, in PySCF, 4 runs (15 to 27 atoms): 75 to 262 s each on 8 vCPUs (Intel Xeon).", "single points of a molecule or a capped cluster in HSE06-D3(BJ), ωB97M-V, r²SCAN+rVV10, in a triple-zeta basis, in PySCF, 3 runs (42 atoms): 459 to 664 s each on 16 vCPUs (AMD EPYC)."]}